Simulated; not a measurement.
{"formula": "LaAs3O9", "space_group": "C222_1", "property": "spin–orbit splittings at the band edges", "method": {"name": "r²SCAN with spin–orbit coupling", "program": "dft", "known_error": "In our tests on 11 semiconductors with no atom heavier than tellurium, r²SCAN's split-off energies were typically 5% under the measured ones (in Carrier and Wei, arXiv:cond-mat/0403409), while its gaps are usually too narrow, and its spin splittings have had only one test against measurement (Sakano et al., arXiv:1205.3005)."}, "notes": ["The bands, and so the gap, were made self-consistent with spin–orbit coupling, with no atom moved.", "Coordinates of k are in the reciprocal axes of the conventional cell.", "The remaining notes are on the crystal's structure and ground state.", "The gap in r²SCAN is typically 20 to 30% too narrow, by our tests."], "caution": "The crystal's structure or ground state is in some doubt; see the notes after the results.", "structure": {"cell": {"a": 9.034, "b": 11.713, "c": 7.653}, "sites": [["La", "4a", 0.1201, 0, 0], ["As", "4a", 0.7478, 0, 0], ["As", "8c", 0.0188, 0.3241, 0.4561], ["O", "4b", 0, 0.3879, 0.25], ["O", "8c", 0.0097, 0.1868, 0.0471], ["O", "8c", 0.1339, 0.3874, 0.9391], ["O", "8c", 0.1485, 0.025, 0.6742], ["O", "8c", 0.1716, 0.3733, 0.5411]], "relaxed_in": "r²SCAN", "starting_structure": "a guess, made by putting other elements into another crystal's structure, and relaxing or resizing it with learned potentials"}, "values": {"r²SCAN_gap_without_the_coupling_eV": 3.99, "r²SCAN_gap_with_the_coupling_eV": 3.99, "valence_top_at": "zone-boundary point k = (0, 0, 0.5)", "conduction_bottom_at": "Γ", "valence_spin_splitting_meV": 0, "conduction_spin_splitting_meV": 0, "conduction_spin_splitting_coefficient_α_eV_Å": "under 0.05"}, "ground_state": {"method": "r²SCAN", "program": "dft", "energy_above_hull_meV_per_atom": 31, "magnetic_order": "none"}, "notes_on_the_results": {"notes": ["Without the coupling, neither edge is a threefold level that lies clear of the other bands, so no split-off energy is given.", "Spins at the valence edge: the band's two branches lie within 1 meV of each other. At the zone-boundary point k = (0, 0, 0.5) the level is fourfold, or nearly, so no one linear coefficient describes it.", "Spins at the conduction edge: the band's two branches lie within 1 meV of each other. Near Γ they have no splitting that is linear in k, or one with a coefficient under 0.05 eV Å. The fit gives about 0.009, which is too small to be resolved here.", "The remaining notes are on the crystal's structure and ground state.", "Learned potentials relaxed some other structures of this formula and put them higher, and DFT didn't calculate them, so one may still be lower."]}, "run_times": {"this_property": ["r²SCAN+SOC single point with band energies (26 atoms, 3×3×3 k-mesh, with a search for the band edges over many further k-points): 98 s on 16 vCPUs (AMD EPYC)."]}}